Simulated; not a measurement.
{"formula": "BaRh2Sn2", "space_group": "I4/mmm", "property": "phonon-limited electrical resistivity", "method": {"name": "Harmonic phonons and their coupling to the electrons by linear response in r²SCAN, without spin–orbit coupling, and then the Boltzmann equation, whose result our own script scales to the converged plasma energy", "program": "dft", "known_error": "In our tests it gave 0.35 to 1.6 times the measured resistivities of 37 compounds, and typically 0.85 times."}, "notes": ["The mesh of phonons stands for a supercell 11 Å wide. The electrons' smearing of 0.4 eV, with which the phonons were calculated, can hide a weak charge-density wave. For the sums over the Fermi surface, the phonons and their coupling were interpolated onto a much denser mesh.", "The resistivity that is given without an axis is the inverse of the conductivity's mean over directions, the mean free path is a mean too, and the plasma energy a root mean square.", "In our tests on 20 superconductors, λ in r²SCAN was typically 1.5 times the value inferred from experiment."], "caution": "Some of these results are doubtful; see the notes after them.", "structure": {"cell": {"a": 4.492, "c": 12.04}, "sites": [["Ba", "2a", 0, 0, 0], ["Rh", "4d", 0, 0.5, 0.25], ["Sn", "4e", 0, 0, 0.3603]], "relaxed_in": "r²SCAN", "starting_structure": "a calculated one from the Open Quantum Materials Database"}, "values": {"resistivity_300K_microohm_cm": 24, "resistivity_by_axis_300K_microohm_cm": {"a": 34, "c": 15}, "resistivity_rise_300K_percent_per_K": 0.34, "resistivity_77K_microohm_cm": 5.0, "resistivity_of_8nm_wire_along_best_of_three_axes_300K_microohm_cm": 29, "current_weighted_mean_free_path_300K_nm": 12, "drude_lifetime_300K_fs": 17, "electronic_thermal_conductivity_by_wiedemann_franz_300K_W_per_m_K": 31, "plasma_energy_eV": 3.5, "plasma_energy_by_axis_eV": {"a": 3.0, "c": 4.2}, "root_mean_square_fermi_speed_1e6_m_per_s": 0.59, "states_of_both_spins_at_fermi_level_per_eV_per_atom": 0.31, "electron_phonon_coupling_lambda": 0.25, "transport_electron_phonon_coupling": 0.25, "phonon_energy_below_which_half_of_the_transport_coupling_lies_meV": 8.1, "phonon_energy_below_which_half_of_the_resistivity_at_77K_lies_meV": 7.2}, "ground_state": {"method": "r²SCAN", "program": "dft", "energy_above_hull_meV_per_atom": 0, "magnetic_order": "none"}, "notes_on_the_results": {"notes": ["The density of states is averaged over much less than 0.1 eV, and a mean over that range differs from it.", "In μΩ cm, the resistivity is 1207 times the transport coupling, λ_tr, over the square of the plasma energy in eV, times 0.98 for how fully 300 K excites the phonons, and times 0.97 for the rest: the current favours the states that scatter least, and the bands change within kT of the Fermi level. The rise with temperature and the value at 77 K are by Ziman's formula, which at 77 K lay 10 to 80% above the full Boltzmann equation in our tests.", "The wire is a square one along c, the best of three directions at right angles, whose walls scatter every electron diffusely. Wires in other directions may differ: in our two tests on cubic metals, they gave up to 7% more in NiAl, and about twice as much in ReO₃.", "The mean free path isn't scaled to the converged plasma energy, and its convergence with the mesh for the Fermi surface wasn't checked. With an eighth of the points on the mesh for the Fermi surface, the resistivity comes out 2% lower, and changes by up to 3% along single directions, and the wire's differs by 2%. The full mesh's density of states is within 3% of the converged one. The phonons' own mesh wasn't refined. The phonons were calculated directly at none of the wavevectors that would double the primitive cell, so an instability there could be missed."]}, "run_times": {"this_property": ["r²SCAN single point, 2 runs (5 atoms): 6 s (75 k-points) and 13 s (864 k-points) on 4 vCPUs (Intel Xeon).", "r²SCAN relaxation (5 atoms, 288 k-points, 4 steps): 11 s on 4 vCPUs (Intel Xeon).", "r²SCAN relaxation (5 atoms, 864 k-points, 5 steps): 11 s on 16 vCPUs (Intel Xeon).", "r²SCAN DFPT electron–phonon coupling with its ground state, Boltzmann resistivity and Eliashberg equations (5 atoms, 243 k-points, 9-point q-mesh, 4,608-point fine k- and q-mesh): 27 min on 16 vCPUs (Intel Xeon).", "Together these used 7.2 vCPU-hours."]}}